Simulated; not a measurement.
{"film": "amorphous In–Ga–Zn oxide (In:Ga:Zn = 2:1:1)", "defect": "one added H", "method": "Plane-wave PAW DFT in VASP 6.6.1, with the potentials In_d, Ga_d_GW, Zn, O and H, at 450 eV, in a periodic amorphous cell of about 72 metal atoms, made self-consistent at the one k-point (¼, ¼, ¼). Each run begins with a rough one in PBEsol, which in a charged cell gives a BRMIX warning, as it starts from neutral atoms. Every run is a single point at a structure that r²SCAN relaxed in our DFT code, in a cell that a learned potential had quenched. A defect's structure is a minimum from a search about one site. It needn't be the lowest there, nor its charge the stable one. The cell has one defect for about 100 O, and a uniform background cancels any charge. Its O are matched to the perfect film's by the least movement, which also names any vacant site, and a distance from the defect is from the nearest of that site and its H. The O K edge is the absorption of X-rays by one O's 1s electron, in the dipole approximation, as the mean of three polarisations. The cell is made self-consistent, without spin, with a whole 1s electron or half of one taken from that O and from the cell, in the meta-GGA r²SCAN or LAK. With that density held, the empty levels are found at four special k-points. A line's energy is its level, plus the cost in total energy of the whole hole in the same functional, plus one constant for each method, which puts crystalline ZnO's highest peak at 537.6 eV, the median of seven published spectra, which span 1.1 eV. Lines are Gaussians, 1 eV wide at half height, and there are no vibrations or excitations of a second electron. Everything is for 528 to 548 eV. The edge is where the cross-section first reaches 0.25 Mb, the mean energy is weighted by it, and a peak is a maximum that stands out by 3% of the highest. An initial-state shift is the depth of r²SCAN's 1s level with no hole, less the mean in the perfect cell. For that, the levels of the half of the atoms that lie furthest from the defect are aligned with the perfect cell's. The O is the hydroxyl's, or at a vacancy the one within 4 Å whose level the vacancy changes most, up or down. It's compared with the O at the same site of the perfect film. A film's spectrum would be the mean over all its O. The initial-state shifts aren't corrected for the charged defect's periodic images or background. In, Ga and Zn count as bonded to O within 2.65, 2.35 and 2.5 Å, and to H within 2.45, 2.2 and 2.25, and H to O within 1.3.", "film's_making": "The film is modelled by 8 cubic, periodic and stoichiometric cells of 171 atoms, with no surface and no hydrogen of their own. A learned potential cooled each from a melt, at 10 K/ps from 1,900 to 700 K, at no pressure. r²SCAN relaxed the cells to zero pressure, though a cube keeps a shear stress of about 1 GPa, and aged them: it put a vacancy (neutral, and +2) or a proton at each O, or a hydride beside each metal atom, relaxed, undid that and relaxed again, and kept any form that was over 0.04 eV lower with no O–O or metal–metal bond. A wider search can still find lower ones. A sputtered or ALD film isn't made so, and its structure may differ.", "known_errors": "At three sites in r²SCAN with a whole hole, a 3×3×3 mesh in place of the four k-points changed the cross-section by 1% on average, and moved the edge and peaks by at most 0.1 eV, though a faint peak can come or go. No larger cell was tried, and no second code has repeated a spectrum.", "lab_check": "Six measured peaks of crystalline β-Ga₂O₃, In₂O₃ and Mg(OH)₂ were compared with our nearest ones. On the scale that we had fixed beforehand, from the highest peaks of ZnO and MgO, r²SCAN's with a whole hole were 1.0 eV off on average, or 30% of the peaks' spacing, which misses our bar of 15%. That matched different peaks of MgO, so after seeing the spectra we set the scale here on ZnO alone. On it the miss is 0.5 eV (15%) with a whole hole in either functional, which is no fresh test. Half a hole does as well on the oxides, but gives no separate first peak in the hydroxide. The heights weren't checked, and we found no measured spectrum of a film like these or of a defect.", "series": "O K edges: added H atoms in amorphous In–Ga–Zn oxide (In:Ga:Zn = 2:1:1)", "cell": {"name": "cell 1, site 144", "atoms_with_no_defect": "In36 Ga18 Zn18 O99", "side_Å": 13.07, "film's_density_g/cm³": 6.1}, "charge": "+1", "hydrogen_is": "a hydroxyl", "atoms_within_4_Å_of_the_defect_or_described_below,_by_their_numbers_in_this_cell,_xyz_in_Å": "H 171: 0.00 0.00 0.00; O 123: 0.73 0.47 0.46; O 113: -1.49 -0.19 -1.42; Zn 68: -1.46 1.31 1.55; In 3: 1.96 1.02 -1.30; In 32: 1.94 -0.81 1.70; O 121: -2.18 -0.40 1.57; O 108: 1.34 -0.90 -2.19; In 19: -0.53 -1.94 -2.05; O 147: -1.32 -2.70 -0.25; O 101: -1.81 2.43 0.10; O 144: 0.29 2.36 -1.90; O 92: 1.86 -2.49 0.49; In 15: -3.07 -0.88 -0.21; In 17: -1.68 1.61 -2.31; Ga 50: 2.41 -2.26 -1.32; O 142: 1.09 -0.75 3.57; O 140: 2.56 1.32 2.51; O 89: 3.70 -0.88 -0.87; O 156: 3.18 2.31 -0.23; O 166: -1.02 1.96 3.27; In 27: 0.15 -3.92 0.52; In 20: -0.48 3.92 -0.57", "O": "atom 123", "is": "a hydroxyl's O", "neighbours_(and_how_many_O_each_metal_has)": "In at 2.16 Å (5 O), In at 2.22 Å (6 O); H at 0.980 Å", "from_the_defect_Å": 0.98, "in_the_perfect_film": "Zn at 1.97 Å (4 O), In at 2.06 Å (5 O), In at 2.12 Å (5 O)", "moved_from_there_Å": 0.14, "initial-state_shift_in_r²SCAN_eV": 1.1, "of_which_the_change_from_the_perfect_film_eV": 1.31, "absorption_in_the_perfect_film": {"cross-section_in_Mb_at_every_0.5_eV_from_528_eV": {"r²SCAN, whole hole": "0.00 0.00 0.00 0.00 0.02 0.07 0.17 0.36 0.62 0.86 0.93 0.87 0.79 0.70 0.57 0.56 0.59 0.66 0.72 0.67 0.64 0.63 0.64 0.67 0.67 0.56 0.42 0.36 0.35 0.32 0.31 0.33 0.34 0.32 0.30 0.28 0.28 0.29 0.30 0.31 0.35", "r²SCAN, half a hole": "0.00 0.00 0.00 0.01 0.05 0.11 0.22 0.39 0.62 0.83 0.92 0.92 0.90 0.77 0.69 0.68 0.69 0.78 0.84 0.83 0.77 0.76 0.83 0.89 0.85 0.68 0.56 0.50 0.43 0.39 0.41 0.41 0.39 0.37 0.34 0.32 0.32 0.33 0.32 0.35 0.40", "LAK, whole hole": "0.00 0.00 0.00 0.00 0.03 0.08 0.18 0.37 0.64 0.88 0.93 0.85 0.79 0.68 0.56 0.55 0.59 0.66 0.70 0.64 0.60 0.60 0.63 0.65 0.64 0.54 0.39 0.33 0.33 0.32 0.30 0.32 0.33 0.31 0.30 0.28 0.28 0.29 0.30 0.31 0.35"}, "peaks_in_eV_(and_Mb)": {"r²SCAN, whole hole": "532.9 (0.93), 537.0 (0.72), 539.7 (0.68), 543.7 (0.34)", "r²SCAN, half a hole": "533.1 (0.93), 537.1 (0.84), 539.6 (0.90), 543.3 (0.42)", "LAK, whole hole": "532.8 (0.93), 536.9 (0.70), 539.7 (0.66), 543.8 (0.33)"}, "edge_eV": {"r²SCAN, whole hole": 531.24, "r²SCAN, half a hole": 531.11, "LAK, whole hole": 531.22}, "mean_energy_eV": {"r²SCAN, whole hole": 538.05, "r²SCAN, half a hole": 538.19, "LAK, whole hole": 538.0}}, "absorption_with_the_defect": {"cross-section_in_Mb_at_every_0.5_eV_from_528_eV": {"r²SCAN, whole hole": "0.00 0.00 0.00 0.00 0.00 0.00 0.00 0.00 0.03 0.08 0.20 0.40 0.66 0.88 1.05 1.24 1.20 1.05 1.07 1.04 0.89 0.78 0.67 0.61 0.61 0.61 0.64 0.63 0.50 0.37 0.31 0.31 0.33 0.34 0.34 0.37 0.37 0.36 0.34 0.32 0.31", "r²SCAN, half a hole": "0.00 0.00 0.00 0.00 0.00 0.00 0.00 0.02 0.05 0.11 0.23 0.42 0.64 0.79 0.83 0.80 0.74 0.75 0.96 1.15 1.17 1.10 1.01 0.92 0.84 0.88 0.97 0.86 0.64 0.49 0.44 0.43 0.42 0.41 0.43 0.43 0.43 0.41 0.38 0.36 0.37", "LAK, whole hole": "0.00 0.00 0.00 0.00 0.00 0.00 0.00 0.00 0.02 0.07 0.16 0.35 0.63 0.91 1.12 1.35 1.29 1.03 0.99 1.00 0.87 0.74 0.63 0.56 0.57 0.59 0.62 0.63 0.54 0.40 0.31 0.29 0.31 0.33 0.33 0.36 0.37 0.36 0.34 0.32 0.31"}, "peaks_in_eV_(and_Mb)": {"r²SCAN, whole hole": "535.7 (1.26), 541.2 (0.65), 545.7 (0.38)", "r²SCAN, half a hole": "534.9 (0.83), 537.8 (1.18), 541.0 (0.97)", "LAK, whole hole": "535.7 (1.38), 541.3 (0.64), 545.8 (0.37)"}, "edge_eV": {"r²SCAN, whole hole": 533.15, "r²SCAN, half a hole": 533.05, "LAK, whole hole": 533.26}, "mean_energy_eV": {"r²SCAN, whole hole": 538.96, "r²SCAN, half a hole": 539.51, "LAK, whole hole": 538.94}}, "change_from_the_perfect_film_eV": {"edge": {"r²SCAN, whole hole": 1.91, "r²SCAN, half a hole": 1.94, "LAK, whole hole": 2.04}, "mean energy": {"r²SCAN, whole hole": 0.91, "r²SCAN, half a hole": 1.32, "LAK, whole hole": 0.94}}, "run_times": ["r²SCAN ground state, with core levels and field gradients, in VASP, 2 runs (171 to 172 atoms): 657 to 870 s each on 16 vCPUs (AMD EPYC).", "r²SCAN single point with a core hole, and its absorption at that density, in VASP, 2 runs (171 to 172 atoms): 2,272 to 2,661 s each on 16 vCPUs (AMD EPYC).", "r²SCAN single point with half a core hole, and its absorption at that density, in VASP, 2 runs (171 to 172 atoms): 2,743 to 3,040 s each on 16 vCPUs (AMD EPYC, Intel Xeon).", "LAK single point with a core hole, and its absorption at that density, in VASP, 2 runs (171 to 172 atoms): 2,027 to 3,110 s each on 16 vCPUs (Intel Xeon).", "LAK ground state, with core levels and field gradients, in VASP, 2 runs (171 to 172 atoms): 573 to 1,118 s each on 16 vCPUs (AMD EPYC, Intel Xeon)."]}